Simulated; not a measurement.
{"formula": "PaTi6Sn4", "space_group": "R-3m", "property": "plasma frequency and Fermi velocity", "method": {"name": "r²SCAN", "program": "The DFT code and BoltzTraP2 26.3.1", "known_error": "In our tests on 28 metals, its plasma frequencies missed the measured ones by 13% in the median and were mostly too high, most of all in the magnets Fe and FeSn, at 1.7 and 2.6 times the measured."}, "notes": ["BoltzTraP2 interpolated the bands from 1887 irreducible k-points. The sums over the Fermi surface are at 300 K, without spin–orbit coupling. The plasma frequency is Drude's, unscreened. All electrons are taken to have one mean free path λ, which isn't calculated. Correlations that make electrons heavier are left out.", "In reality an actinide's 5f bands are much changed by spin–orbit coupling and by correlation, which are left out, so these figures are only a rough guide wherever those bands reach the Fermi level.", "These are the figures of the magnetic order that is given, and can change much with that order.", "The remaining notes are on the crystal's structure and ground state.", "Few compounds of Pa have been made, so a missing competing phase is likelier than usual.", "A partly filled 5f shell has several states in r²SCAN, and a calculation can end in one that is up to 0.1 eV per atom above the lowest, with another gap and another ranking of the magnetic orders. In our tests, r²SCAN's volumes for metals with moments on uranium, plutonium or americium ran from 6% too small to 15% too large.", "The ground state's moments on protactinium are the spins alone, without the orbital moments that spin–orbit coupling brings. The real moments on protactinium, and their order, may be quite different, and in many such metals they vanish.", "DFT can miss strong correlation in the 5f bands of protactinium, so the real states at the Fermi level may be quite different.", "r²SCAN can give a metal moments that are too large, or that the real one lacks, and can choose the wrong order."], "structure": {"cell": {"a": 5.786, "c": 23.007}, "sites": [["Pa", "3a", 0, 0, 0], ["Ti", "18h", 0.1609, 0.8391, 0.4368], ["Sn", "6c", 0, 0, 0.1307], ["Sn", "6c", 0, 0, 0.3319]], "relaxed_in": "r²SCAN", "starting_structure": "a guess, made by putting other elements into another crystal's structure, and relaxing or resizing it with learned potentials"}, "values": {"plasma_frequency_eV": 2.05, "rms_fermi_velocity_1e5_m_per_s": 2.3, "resistivity_times_mean_free_path_1e-16_ohm_m2": 28.8, "lowest_plasma_frequency_eV": 1.67, "highest_plasma_frequency_eV": 2.22, "resistivity_times_mean_free_path_along_best_axis_1e-16_ohm_m2": 25.6, "resistivity_times_mean_free_path_along_worst_axis_1e-16_ohm_m2": 38.4, "spin_polarisation_of_current_percent": 9}, "ground_state": {"method": "r²SCAN", "program": "dft", "energy_above_hull_meV_per_atom": 0, "magnetic_order": "ferrimagnetic"}, "notes_on_the_results": {"notes": ["The plasma frequency is 2.22 eV in the ab plane and 1.67 along c, with a root mean square of 2.05.", "The resistivity times λ is 25.6 × 10⁻¹⁶ Ω m² in the ab plane and 38.4 along c, with a harmonic mean of 28.8.", "The mean plasma frequency is 1.51 eV for the majority spin and 1.39 eV for the minority spin, which add in squares. In these sums the two spins have 0.21 and 0.41 states per eV and atom, with root-mean-square velocities of 2.91 and 1.91 × 10⁵ m/s. With one relaxation time, the current's spin polarisation is 9%, in favour of the majority spin."]}, "run_times": {"this_property": ["r²SCAN single point with band energies, 9 runs (11 atoms, 500 k-points, spin-polarised): from 37 s (bands at 40 k-points) to 3.8 min (bands at 629 k-points) on 16 vCPUs (Intel Xeon), summing to 11 min.", "BoltzTraP2, band interpolation and Boltzmann transport, 4 runs (11 atoms): from 6 s (16 bands, 40 irreducible k-points) to 30 s (17 bands, 1,887 irreducible k-points) on 4 vCPUs (AMD EPYC), summing to 52 s.", "Together these used 3.0 vCPU-hours."]}}